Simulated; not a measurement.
{"formula": "Pd3Ag6Au2", "space_group": "P-1", "property": "Bader charges", "method": {"name": "r²SCAN, with Bader's analysis of the density", "program": "our DFT code", "known_error": "In our tests on over 100 crystals, our DFT code's and VASP's mean charges of an element differed by 0.01 e in the median, and by about 0.3 e at most, in perchlorates, where our DFT code's match a calculation with all the electrons."}, "notes": ["A Bader charge is not an oxidation state: in a salt it's usually smaller, and in an alloy it also counts how the atoms share the space.", "Our own script averages the atoms' charges, and gives any maximum of the density on a bond between two like atoms of a non-metal or metalloid to those atoms.", "Electrons between the atoms, as in an electride, count as an atom's unless the density has a maximum there.", "The values leave out spin–orbit coupling."], "structure": {"cell": {"a": 4.959, "b": 6.383, "c": 6.436, "alpha": 107.71, "beta": 105.08, "gamma": 97.49}, "sites": [["Pd", "1a", 0, 0, 0], ["Pd", "2i", 0.0901, 0.8184, 0.3619], ["Ag", "2i", 0.1812, 0.6372, 0.7262], ["Ag", "2i", 0.3613, 0.2677, 0.4542], ["Ag", "2i", 0.4507, 0.0896, 0.8152], ["Au", "2i", 0.2688, 0.4503, 0.0909]], "relaxed_in": "r²SCAN", "starting_structure": "a calculated one from the Alexandria database"}, "values": {"mean_charges_e": {"Pd": -0.13, "Ag": 0.14, "Au": -0.22}, "mean_basin_volumes_Å3": {"Pd": 16.6, "Ag": 15.9, "Au": 18.5}}, "ground_state": {"method": "r²SCAN", "program": "our DFT code", "energy_above_hull_meV_per_atom": 11, "magnetic_order": "none"}, "run_times": {"this_property": ["Our DFT code, r²SCAN single point with Bader charges (11 atoms, 490 k-points): 30 s on 16 vCPUs (AMD EPYC)."]}}